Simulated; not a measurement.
{"formula": "LaYZn2As2O2", "space_group": "P4mm", "property": "dielectric response", "method": {"name": "r²SCAN perturbation theory, at 0 K", "program": "dft", "known_error": "In our tests against measurements, in r²SCAN, electronic permittivities of main-group and closed-shell compounds were typically 4% too high (65 crystals), and static ones from 20 to 40 were 16% off (20, mostly measured at room temperature)."}, "notes": ["In our tests on crystals that have gaps under 1.5 eV and no Pb or Bi, the electronic permittivity was up to 40% off.", "The indices and the reflectance, at normal incidence, hold well below the gap and above the vibrations, and the polarisability is by Clausius and Mossotti's relation. A single permittivity is a mean over directions, and the single index and the reflectance follow from the mean electronic permittivity. The principal indices are listed lowest first, and the birefringence is their spread.", "Tensors have x along a and y in the plane of a and b, and a Born tensor is that of the atom at its site's listed position, with a row for each direction of the field. An element's sites are numbered in the structure's order.", "The listed frequencies are harmonic, at Γ and transverse, with each degenerate set given once. Stability away from Γ wasn't calculated.", "The static permittivity is for a cell that keeps its shape, so it leaves out any part from a piezoelectric strain.", "The remaining notes are on the crystal's structure and ground state.", "The gap in r²SCAN is typically 20 to 30% too narrow, by our tests."], "caution": "Some of these results are doubtful; see the notes after them.", "values": {"static_permittivity": 24.7, "electronic_permittivity": 8.92, "ionic_permittivity": 15.8, "refractive_index": 2.99, "principal_refractive_indices": [2.689, 3.124, 3.124], "birefringence": 0.435, "reflectance_below_the_gap": 0.248, "electronic_polarisability_Å3_per_formula_unit": 25.1, "static_permittivity_tensor": [[27.6, 0, 0], [0, 27.6, 0], [0, 0, 19.1]], "electronic_permittivity_tensor": [[9.76, 0, 0], [0, 9.76, 0], [0, 0, 7.23]], "born_charges_e": [{"site": "La", "mean": 4.75, "tensor": [[4.53, 0, 0], [0, 4.53, 0], [0, 0, 5.2]]}, {"site": "Y", "mean": 4.78, "tensor": [[4.71, 0, 0], [0, 4.71, 0], [0, 0, 4.92]]}, {"site": "Zn", "mean": 1.6, "tensor": [[2.08, 0, 0], [0, 1.91, 0], [0, 0, 0.81]]}, {"site": "As1", "mean": -2.92, "tensor": [[-3.47, 0, 0], [0, -3.47, 0], [0, 0, -1.83]]}, {"site": "As2", "mean": -3.01, "tensor": [[-3.45, 0, 0], [0, -3.45, 0], [0, 0, -2.15]]}, {"site": "O", "mean": -3.4, "tensor": [[-3.24, 0, 0], [0, -3.07, 0], [0, 0, -3.88]]}], "infrared_active_frequencies_cm-1": [55, 93, 95, 136, 151, 185, 191, 213, 222, 325, 439, 465], "permittivity_that_each_adds": [3.33, 2.04, 0.0, 0.31, 4.98, 0.0, 0.01, 0.03, 0.7, 3.24, 1.17, 0.0], "other_optical_frequencies_cm-1": [124, 323], "highest_polar_longitudinal_frequency_cm-1": 544}, "structure": {"cell": {"a": 4.014, "c": 9.005}, "sites": [["La", "1a", 0, 0, 0], ["Y", "1b", 0.5, 0.5, 0.2555], ["Zn", "2c", 0.5, 0, 0.6294], ["As", "1a", 0, 0, 0.456], ["As", "1b", 0.5, 0.5, 0.8042], ["O", "2c", 0.5, 0, 0.1415]], "relaxed_in": "r²SCAN", "starting_structure": "a calculated one from the Open Quantum Materials Database"}, "ground_state": {"method": "r²SCAN", "program": "dft", "energy_above_hull_meV_per_atom": 10, "magnetic_order": "none"}, "notes_on_the_results": {"notes": ["The k-mesh may be coarse for the vibrations. It wasn't refined further, since a small error in their forces would change the static permittivity by under 4%.", "The least direct gap is only 1.14 eV in r²SCAN, whose gaps are usually too narrow, so the electronic permittivity and the figures that grow with it may be too large. In our tests r²SCAN's ε∞ was 7% above measurement in GaAs, but 29% in Cu₂O, whose band edge has d states.", "Of the 15.8 that the ions add to the mean permittivity, 4.98 comes from the vibration at 151 cm⁻¹ (kinetic energy 53% As and 41% Zn), 3.33 from that at 55 cm⁻¹ (32% Zn, 24% La, 22% Y and 18% As) and 3.24 from that at 325 cm⁻¹ (89% O). The polar vibrations' mean frequency, weighted by what each adds and taken over inverse squares, is 99 cm⁻¹.", "The lowest optical vibration's kinetic energy is 32% Zn, 24% La, 22% Y and 18% As, and the highest one's 100% O."]}, "run_times": {"this_property": ["r²SCAN DFPT Γ-point phonons, permittivity and Born charges with their ground state (8 atoms, 144 k-points, 486-point k-mesh for the density and further k-points of its own for the field's response): 90 s on 16 vCPUs (Intel Xeon)."]}}